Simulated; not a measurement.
{"formula": "LaCoRuSi2", "space_group": "I-4m2", "property": "Bader charges", "method": {"name": "r²SCAN, with Bader's analysis of the density", "program": "our DFT code", "known_error": "In our tests on over 100 crystals, our DFT code's and VASP's mean charges of an element differed by 0.01 e in the median, and by about 0.3 e at most, in perchlorates, where our DFT code's match a calculation with all the electrons."}, "notes": ["A Bader charge is not an oxidation state: in a salt it's usually smaller, and in an alloy it also counts how the atoms share the space.", "Our own script averages the atoms' charges, and gives any maximum of the density on a bond between two like atoms of a non-metal or metalloid to those atoms.", "Electrons between the atoms, as in an electride, count as an atom's unless the density has a maximum there.", "The remaining notes are on the crystal's structure and ground state.", "r²SCAN puts the magnetic metals Cr, Fe and Co too low in energy beside many of their compounds, so one that has been made can seem unstable, most of all where that element is among its competing phases."], "values": {"mean_charges_e": {"La": 1.55, "Co": -0.4, "Ru": -1.26, "Si": 0.05}, "mean_basin_volumes_Å3": {"La": 20.3, "Co": 14.0, "Ru": 19.8, "Si": 15.5}}, "structure": {"cell": {"a": 4.083, "c": 10.191}, "sites": [["La", "2a", 0, 0, 0], ["Co", "2c", 0, 0.5, 0.25], ["Ru", "2d", 0, 0.5, 0.75], ["Si", "4e", 0, 0, 0.3607]], "relaxed_in": "r²SCAN", "starting_structure": "a calculated one from the Open Quantum Materials Database"}, "ground_state": {"method": "r²SCAN", "program": "our DFT code", "energy_above_hull_meV_per_atom": 13, "magnetic_order": "none"}, "run_times": {"this_property": ["Our DFT code, r²SCAN single point with Bader charges (5 atoms, 1,125 k-points): 27 s on 4 vCPUs (AMD EPYC)."]}}